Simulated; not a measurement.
{"formula": "C10H4Cl5NO2S", "space_group": "P-1", "property": "refractive index and optical absorption", "method": {"name": "r²SCAN+rVV10 by independent particles, moved to HSE06's gap, without excitons, local fields, phonons or spin–orbit coupling", "program": "dft", "known_error": "In our tests on three crystals of molecules or rare-gas atoms the refractive index was 6 to 9% too high, partly because their relaxed cells are denser than the measured ones."}, "notes": ["Local fields, which are strong in a molecule or a molecular ion, would lower the index most along its bonds, and can halve the birefringence, though they hardly changed a carbonate's.", "The onsets rest on HSE06's gap, which is too narrow in such crystals, and leave out excitons, which lower a real edge and so take back much of that error, or reverse it. In our two tests, that gap lay 0.3 and 0.4 eV above the measured edge of absorption.", "Coordinates of k are in the reciprocal axes of the conventional cell.", "The remaining notes are on the crystal's structure and ground state.", "In a crystal of molecules, the gap in r²SCAN+rVV10 was typically 35 to 45% narrower than by G₀W₀ in our tests."], "structure": {"cell": {"a": 6.561, "b": 10.566, "c": 10.671, "alpha": 68.87, "beta": 84.59, "gamma": 79.82}, "sites": [["C", "2i", 0.003, 0.3168, 0.022], ["C", "2i", 0.1052, 0.3371, 0.2227], ["C", "2i", 0.1025, 0.6258, 0.7462], ["C", "2i", 0.1587, 0.3078, 0.1059], ["C", "2i", 0.2043, 0.6431, 0.9494], ["C", "2i", 0.2569, 0.6141, 0.8327], ["C", "2i", 0.2613, 0.7257, 0.49], ["C", "2i", 0.3479, 0.7393, 0.3644], ["C", "2i", 0.4007, 0.0982, 0.7159], ["C", "2i", 0.4188, 0.8649, 0.2723], ["H", "2i", 0.2242, 0.3316, 0.2891], ["H", "2i", 0.3187, 0.2771, 0.0802], ["H", "2i", 0.3209, 0.6345, 0.0187], ["H", "2i", 0.417, 0.581, 0.8089], ["O", "2i", 0.2994, 0.5231, 0.3856], ["O", "2i", 0.4477, 0.6472, 0.202], ["N", "2i", 0.3657, 0.6301, 0.3145], ["S", "2i", 0.1696, 0.5803, 0.6011], ["Cl", "2i", 0.068, 0.2766, 0.8783], ["Cl", "2i", 0.2332, 0.2026, 0.5928], ["Cl", "2i", 0.2535, 0.9682, 0.1468], ["Cl", "2i", 0.2394, 0.867, 0.5359], ["Cl", "2i", 0.3214, 0.9479, 0.8163]], "relaxed_in": "r²SCAN+rVV10", "starting_structure": "a measured one from the Crystallography Open Database"}, "values": {"refractive_index_at_long_wavelengths": 1.87, "electronic_permittivity": 3.5, "refractive_index_at_589_nm": 1.95, "refractive_index_at_589_nm_by_polarisation": {"at 46° from b": 1.78, "at 33° from a": 1.88, "at 21° from c": 2.15}, "birefringence_at_long_wavelengths": 0.284, "birefringence_at_589_nm": 0.372, "abbe_number": 14, "onset_of_direct_absorption_at_1_per_μm_eV": 3.24, "onset_above_band_gap_eV": 0.08, "onset_of_direct_absorption_at_10_per_μm_eV": 3.44, "direct_absorption_at_589_nm_per_μm": 0, "efficiency_of_an_ideal_solar_cell_0.5_μm_thick_by_direct_absorption_percent": 2.4}, "ground_state": {"method": "r²SCAN+rVV10", "program": "dft", "energy_above_hull_meV_per_atom": 410, "magnetic_order": "none"}, "notes_on_the_results": {"notes": ["Every transition is moved up by 0.83 eV, which makes the least direct gap 3.19 eV, as in HSE06. The band gap in HSE06 is 3.15 eV, and without phonons nothing is absorbed between the two.", "The transition across r²SCAN+rVV10's least direct gap, at the zone-boundary point k = (0, 0.5, 0.5), is forbidden or nearly so: its Kane energy 2|p|²/m is under 0.01 eV. The first transition at that point whose mean Kane energy is 1 eV or more lies 1.83 eV higher.", "Some polarisation reaches 1 per μm at 3.20 eV, and at 4.73 eV all of them do, a spread of 1.53 eV. The first polarisation lies at 34° from c and the last at 21° from c, 55° apart. In between, the strongest absorption falls back to 0.04 per μm, at 4.23 eV.", "Up to 10 eV, the mean ε₂, smoothed by 0.1 eV, has peaks of 2.7 at 3.8 eV, 4.3 at 5.3 eV, 1.4 at 7.4 eV and 1.5 at 8.4 eV.", "Sunlight (AM1.5G) offers 1.2 mA/cm² above the band gap of 3.15 eV, of which a film 500 nm thick on a mirror, with no reflection at its front, absorbs 0.9. With only the radiative loss of a perfect absorber with that gap, a film's efficiency would be 2.4%.", "The remaining notes are on the crystal's structure and ground state.", "Its volume ends 7% smaller than in the measured structure from which it began. The calculation leaves out thermal and zero-point expansion."]}, "run_times": {"this_property": ["HSE06 single point with band energies (46 atoms, 18 k-points, bands at 7 k-points): 50 s on 32 vCPUs (Intel Xeon).", "r²SCAN+rVV10 single point with independent-particle optics (46 atoms, 36 k-points, 18-point k-mesh for the optics, 244 bands, k·p interpolation between the k-points): 87 s on 16 vCPUs (Intel Xeon).", "r²SCAN+rVV10 single point with independent-particle optics (46 atoms, 36 k-points, 1 k-point for the optics, 66 empty bands): 23 s on 16 vCPUs (AMD EPYC).", "Together these used 56 vCPU-minutes."]}}